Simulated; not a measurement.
{"formula": "GaSb", "space_group": "F-43m", "property": "sound speeds, the Debye temperature, and rough estimates of the thermal conductivity", "method": {"name": "Christoffel's equation for sound, starting from the crystal as relaxed in BEEF-vdW", "program": "VASP 6.6.1", "run_in": "BEEF-vdW", "by_quantity": ["Debye temperature, longitudinal speed of sound, transverse speed of sound: BEEF-vdW, from the elastic constants"], "in_general": "The elastic constants, from strained cells in the ground state's own method, give the speeds and the Debye temperature. Cahill's model gives the conductivity of a glass, and Slack's formula a rough one for the crystal, with no scattering calculated and the anharmonicity guessed from Poisson's ratio. In our test on 51 measured crystals, with r²SCAN's elastic constants, Slack's was typically off by a factor of 2.6, either way. The ground state's own program gives the stresses. Our own scripts fit the elastic constants to them, and apply the published formulas."}, "values": {"longitudinal_sound_speed_of_a_polycrystal_in_km/s": 3.87, "shear_sound_speed_of_a_polycrystal_in_km/s": 2.31, "Debye_mean_of_the_sound_speeds_in_km/s": 2.53, "highest_sound_speed_in_any_direction_in_km/s": 4.1, "lowest_sound_speed_in_any_direction_in_km/s": 1.94, "acoustic_impedance_of_a_polycrystal_in_MRayl": 19.9, "Debye_temperature_from_the_elastic_constants_in_K": 241, "least_lattice_thermal_conductivity_at_300_K_by_Cahill's_model_in_W/(m_K)": 0.46, "lattice_thermal_conductivity_at_300_K_by_Slack's_formula_in_W/(m_K)": null}, "structure": {"cell": {"a": 6.272}, "sites": [["Ga", "4a", 0, 0, 0], ["Sb", "4c", 0.25, 0.25, 0.25]], "relaxed_in": "BEEF-vdW", "starting_structure": "a calculated one from the Materials Project"}, "notes_on_the_results": {"notes": ["Sound, from the elastic constants by VASP's BEEF-vdW: in a polycrystal 3.87 km/s lengthwise and 2.31 in shear, from a bulk modulus of 40.5 GPa, a shear modulus of 27.4 GPa and a density of 5.16 g/cm³. Its acoustic impedance is 19.9 MRayl.", "The three waves' speeds in km/s are 3.59, 2.59 and 2.59 along a. Over all directions they range from 1.94 to 4.10.", "Debye temperature: 241 K, from a mean speed of 2.53 km/s, which is over the single crystal's directions and weights the slowest waves most.", "Cahill's model gives 0.46 W/(m K) at 300 K for the conductivity that its lattice would have as a glass, which is roughly the least that it could have.", "In BEEF-vdW it is a metal, whose electrons carry and scatter heat, so Slack's estimate is left out."]}, "run_times": {"this_calculation": ["The learned potential PET-OMat, finite-difference Hessian to precondition DFT's relaxation, 2 runs (2 atoms): 9 s each on 4 vCPUs (AMD EPYC).", "VASP, BEEF-vdW relaxation in a fixed cell for the elastic constants, 2 runs (2 atoms, 19×19×19 k-mesh): 3.9 min (2 steps) and 4.6 min (3 steps) on 16 vCPUs (AMD EPYC).", "Together these used 2.3 vCPU-hours."]}}